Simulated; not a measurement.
{"material": "Al0.83Sc0.17N with Lu on 8.33% of the cation sites, stress-free", "series": ["Wurtzites with 4 Lu on cation sites, in a cell of 48 formula units, stress-free: the host changes", "Al0.83Sc0.17N with 4 X on cation sites, in a cell of 48 formula units, stress-free: the element X changes", "Al0.83Sc0.17N with n Lu on cation sites, in a cell of 48 formula units, stress-free: the number n changes"], "method": "Plane-wave PAW DFT in our DFT code, with static nuclei, in a neutral periodic cell of 48 formula units, Al36Sc8Lu4N48. Structures were searched with the learned potential PET-MAD, which also proposed the steps, and relaxed on r²SCAN+rVV10's forces at the k-point (¼, ¼, ¼). Values in r²SCAN, PBEsol and LDA are each relaxed again in that functional, on its own lattice, and HSE06's are single points on the r²SCAN+rVV10 structures. Energies, gaps and charges are taken on four k-points that include Γ, after a search for lower electronic states, which also tries spin in the main method, and in the others if the gap is narrow. A gap is between the last filled and the first empty level there, a defect's included. The smooth cutoff is centred at 570 eV, or 510 eV in HSE06. The cell's size and c/a are free, and it keeps its hexagonal shape. The cations are in one fixed quasi-random arrangement. Coordinations are Hoppe's effective ones, with their weighted bond lengths. The dopants' and vacancies' sites aren't searched again in the reversed state, so it can differ in energy. Uniform reversal is a climbing elastic band on which the columns of atoms along c are held in step. The atoms are otherwise free. A barrier is its top over the starting state. That top wasn't tested for a second unstable direction, so a lower way may lie beside it. The polarisation is half the charge that a reversal moves along c, by Berry phases. Those phases, and the images' and the reversed state's energies, are at (¼, ¼, ¼). The steepest slope is the field along c at which the band's own path would run downhill throughout. Nothing is relaxed in a field, so it only estimates the intrinsic coercive field. Real films switch by nuclei and moving walls, at lower fields. The free path holds no atoms, and its barrier depends on the cell's size. It was searched with PET-MAD, on which its way between the saddles rests. The other methods have only the saddle that is highest in the main one.", "known_errors": ["The checks against measurements give mean differences, for r²SCAN+rVV10 unless another method is named. Our marks were set beforehand. A value's is in brackets, and changes between compositions or stresses have to be within 50% of their size, with 80% going the right way.", "The polarisation, against the remanent one of AlScN, AlBN, AlYN, AlGdN, GaScN and ZnMgO films: 7% off on 15 values (mark 10%); the changes are 37% off; 6 of 6 go the right way. This met our marks.", "The steepest slope of a uniform reversal's energy against its polarisation, in stress-free cells, against alloy films' coercive fields: 4.0 times as large on 9 values (mark 50%). This missed our marks. In clamped AlScN it's 6 times. Films switch by nuclei and moving walls.", "That slope's relative changes, against those of coercive fields: the changes are 39% off; 12 of 14 go the right way. This met our marks.", "Barriers have no measured values. Other dopants weren't checked, nor the effects of vacancies.", "VASP's r²SCAN+rVV10 differs by 1% on 6 barriers (of 228 meV per formula unit on average).", "In undoped crystals, on 24 barriers (of 409 meV per formula unit on average), the differences from the RPA are 3% for r²SCAN+rVV10, 4% for r²SCAN, 8% for PBEsol, 4% for LDA and 2% for HSE06.", "The free path is searched twice, the second time harder, and the lower sound one is kept. ", "Our DFT code warns that the Berry phases' mesh is coarse, but 2×2×4 k-points changed 7 polarisations by 0.2% at most.", "Another quasi-random arrangement of the dopants changed 12 uniform barriers by 4% on average, and 19 meV per formula unit at most."], "starting_state": {"r²SCAN+rVV10": {"a_A": 3.235, "c_A": 5.021, "c_over_a": 1.552, "mean_u": 0.3908, "least_and_most_buckling_of_a_column_A": [0.32, 0.64], "volume_per_cation_site_A3": 22.76, "by_element": {"Al": {"coordination": 4.0, "bond_A": 1.906, "bader_charge_e": 2.49}, "Lu": {"coordination": 4.0, "bond_A": 2.141, "bader_charge_e": 1.92}, "Sc": {"coordination": 4.0, "bond_A": 2.074, "bader_charge_e": 1.89}, "N": {"coordination": 3.8, "bond_A": 1.935, "bader_charge_e": -2.34}}}, "gap_eV": {"r²SCAN+rVV10": 4.02, "HSE06": 4.88}}, "uniform_reversal": {"by the layered hexagonal structure": {"motion": "Each buckled layer flattens, and buckles the other way.", "barrier_meV_per_formula_unit": {"r²SCAN+rVV10": 139.3, "r²SCAN": 149.3, "PBEsol": 104.2, "LDA": 99.3, "HSE06": 138.8}, "polarisation_uC_per_cm2": {"r²SCAN+rVV10": 116.0, "r²SCAN": 116.2, "PBEsol": 114.7, "LDA": 115.9}, "steepest_slope_as_a_field_there_and_back_MV_per_cm": {"r²SCAN+rVV10": [19.0, 18.6], "r²SCAN": [20.1, 19.6], "PBEsol": [15.0, 14.8], "LDA": [14.8, 14.5]}, "reversed_state's_energy_meV_per_formula_unit": {"r²SCAN+rVV10": 3.9, "r²SCAN": 3.9, "PBEsol": 3.3, "LDA": 3.5}, "r²SCAN+rVV10": {"anions'_mean_travel_against_the_cations_A": 1.097, "effective_charge_of_an_anion_over_that_travel_e": -3.0, "images": {"charge_switched_uC_per_cm2": [0.0, 7.5, 19.0, 36.1, 60.4, 93.1, 118.5, 140.5, 172.4, 196.2, 212.9, 224.3, 231.9], "energy_meV_per_formula_unit": [0.0, 8.9, 37.3, 81.4, 122.8, 138.0, 137.3, 138.8, 123.3, 82.8, 40.5, 12.8, 3.9], "largest_force_left_eV_per_A": 0.04}}, "top": {"r²SCAN+rVV10": {"a_A": 3.394, "c_A": 4.343, "c_over_a": 1.28, "mean_u": 0.5213, "least_and_most_buckling_of_a_column_A": [-0.11, -0.06], "volume_per_cation_site_A3": 21.66, "by_element": {"Al": {"coordination": 4.3, "bond_A": 1.958, "bader_charge_e": 2.51}, "Lu": {"coordination": 4.8, "bond_A": 2.167, "bader_charge_e": 1.91}, "Sc": {"coordination": 4.8, "bond_A": 2.102, "bader_charge_e": 1.88}, "N": {"coordination": 4.3, "bond_A": 1.989, "bader_charge_e": -2.36}}}, "gap_eV": {"r²SCAN+rVV10": 2.27, "HSE06": 3.13}}}}, "lowest_free_path_found": {"search": "PET-MAD relaxed 10 paths, towards 1 reversed state. The one that was kept, by its r²SCAN+rVV10 top, began as the route by the layered hexagonal structure, taken by single columns. It has 20 high summits in PET-MAD, of which r²SCAN+rVV10 refined 1.", "barrier_meV_per_formula_unit": {"r²SCAN+rVV10": 66.5, "r²SCAN": 64.1, "PBEsol": 64.0, "LDA": 66.4, "HSE06": 62.2}, "r²SCAN+rVV10": {"barrier_eV_per_cell": 3.19, "barrier_over_the_lowest_uniform_one": 0.48, "columns_at_the_top": {"under a fifth of the way": 10, "on their way": 1, "over four fifths of the way": 13}}, "top": {"r²SCAN+rVV10": {"a_A": 3.255, "c_A": 5.019, "c_over_a": 1.542, "mean_u": 0.5145, "least_and_most_buckling_of_a_column_A": [-0.63, 0.63], "volume_per_cation_site_A3": 23.02, "by_element": {"Al": {"coordination": 3.9, "bond_A": 1.9, "bader_charge_e": 2.49}, "Lu": {"coordination": 4.1, "bond_A": 2.157, "bader_charge_e": 1.93}, "Sc": {"coordination": 4.0, "bond_A": 2.077, "bader_charge_e": 1.89}, "N": {"coordination": 3.7, "bond_A": 1.93, "bader_charge_e": -2.35}}}, "gap_eV": {"r²SCAN+rVV10": 3.38, "HSE06": 4.16}}}, "changes": {"from": "AlN with Sc on 16.7% of the cation sites, stress-free", "the barrier to uniform reversal by the layered hexagonal structure, in meV per formula unit": {"r²SCAN+rVV10": -10.1, "r²SCAN": -9.4, "PBEsol": -11.8, "LDA": -12.4, "HSE06": -8.1, "methods_agree_on_the_sign": "yes"}, "the barrier on the lowest free path found, in meV per formula unit": {"r²SCAN+rVV10": -10.3, "r²SCAN": -9.9, "PBEsol": -9.8, "LDA": -10.0, "HSE06": -11.5, "methods_agree_on_the_sign": "yes"}, "the polarisation that reverses by the layered hexagonal structure, in μC/cm²": {"r²SCAN+rVV10": -7.4, "r²SCAN": -7.3, "PBEsol": -7.6, "LDA": -7.9, "methods_agree_on_the_sign": "yes"}}, "r²SCAN+rVV10_structure_at_the_top_by_the_layered_hexagonal_structure": {"cell_A": [[10.182, 0.0, 0.0], [0.0, 11.757, 0.0], [0.0, 0.0, 8.687]], "fractional_positions": {"Al": "0.0024 0.9992 0.9674; 0.1650 0.2392 0.9751; 0.0005 0.1597 0.2181; 0.1679 0.4058 0.2130; 0.9986 0.9990 0.4666; 0.1638 0.2430 0.4592; 0.0010 0.1549 0.7162; 0.0037 0.5001 0.9728; 0.1644 0.7577 0.9606; 0.1669 0.9255 0.2133; 0.0011 0.4992 0.4607; 0.1644 0.7575 0.4728; 0.9979 0.6745 0.7158; 0.1617 0.9212 0.7206; 0.3300 0.0000 0.9645; 0.4985 0.2428 0.9692; 0.3343 0.1658 0.2127; 0.4963 0.4060 0.2164; 0.5016 0.2441 0.4644; 0.3330 0.1602 0.7219; 0.3306 0.4950 0.9704; 0.5000 0.7605 0.9617; 0.4973 0.9255 0.2179; 0.5016 0.7592 0.4725; 0.5032 0.9227 0.7161; 0.8375 0.2409 0.9656; 0.6663 0.1646 0.2216; 0.6699 0.0001 0.4646; 0.8353 0.2384 0.4682; 0.6670 0.1588 0.7127; 0.8356 0.7590 0.9572; 0.8363 0.9251 0.2214; 0.6644 0.5016 0.4624; 0.8335 0.7585 0.4775; 0.6681 0.6783 0.7107; 0.8351 0.9217 0.7130", "Lu": "0.1618 0.4059 0.7229; 0.0005 0.6733 0.2199; 0.8339 0.4135 0.7152; 0.6632 0.5069 0.9740", "Sc": "0.3312 0.0014 0.4717; 0.5021 0.4074 0.7175; 0.3346 0.6721 0.2158; 0.3325 0.4963 0.4618; 0.3339 0.6736 0.7202; 0.6685 0.0001 0.9719; 0.8360 0.4042 0.2215; 0.6646 0.6802 0.2273", "N": "0.0024 0.0001 0.2285; 0.1664 0.2414 0.2214; 0.0026 0.1614 0.4753; 0.1545 0.4049 0.4673; 0.9984 0.9970 0.7289; 0.1647 0.2239 0.7359; 0.9991 0.1609 0.9821; 0.1657 0.4100 0.9860; 0.0123 0.4909 0.2256; 0.1726 0.7700 0.2279; 0.0011 0.6675 0.4864; 0.1544 0.9161 0.4821; 0.0004 0.5175 0.7328; 0.1555 0.7613 0.7303; 0.9974 0.6709 0.9668; 0.1663 0.9211 0.9749; 0.3316 0.0045 0.2234; 0.5001 0.2427 0.2280; 0.3322 0.1777 0.4789; 0.5098 0.4062 0.4715; 0.3329 0.9970 0.7314; 0.5012 0.2301 0.7295; 0.3338 0.1632 0.9790; 0.4859 0.4042 0.9832; 0.3322 0.4873 0.2210; 0.4971 0.7693 0.2329; 0.3328 0.6786 0.4776; 0.5110 0.9192 0.4794; 0.3365 0.4998 0.7333; 0.5106 0.7633 0.7253; 0.3343 0.6687 0.9743; 0.4877 0.9185 0.9784; 0.6664 0.0021 0.2314; 0.8350 0.2302 0.2346; 0.6661 0.1637 0.4758; 0.8346 0.4135 0.4694; 0.6691 0.9986 0.7237; 0.8354 0.2275 0.7233; 0.6682 0.1764 0.9816; 0.8473 0.4052 0.9800; 0.6546 0.4973 0.2351; 0.8298 0.7706 0.2402; 0.6660 0.6715 0.4821; 0.8343 0.9236 0.4792; 0.6613 0.5170 0.7191; 0.8336 0.7585 0.7179; 0.6681 0.6916 0.9732; 0.8469 0.9159 0.9792"}}, "run_times": ["one route's r²SCAN+rVV10 relaxations and elastic bands in our DFT code, with starts and steps from PET-MAD (96 atoms): 749 s on 8 vCPUs (AMD EPYC).", "a search for paths with PET-MAD, and its r²SCAN+rVV10 saddles in our DFT code, 2 runs (96 atoms): 2,827 to 5,519 s each on 16 vCPUs (AMD EPYC).", "r²SCAN+rVV10 single points in our DFT code, with a search for lower electronic states and Bader charges (96 atoms): 503 s on 16 vCPUs (AMD EPYC).", "the phases, bands and saddle relaxed again in r²SCAN, in our DFT code, with steps from PET-MAD (96 atoms): 635 s on 8 vCPUs (AMD EPYC).", "r²SCAN single points in our DFT code, with a search for lower electronic states (96 atoms): 201 s on 16 vCPUs (AMD EPYC).", "the phases, bands and saddle relaxed again in PBEsol, in our DFT code, with steps from PET-MAD (96 atoms): 506 s on 8 vCPUs (AMD EPYC).", "PBEsol single points in our DFT code, with a search for lower electronic states (96 atoms): 49 s on 16 vCPUs (AMD EPYC).", "the phases, bands and saddle relaxed again in LDA, in our DFT code, with steps from PET-MAD (96 atoms): 416 s on 8 vCPUs (AMD EPYC).", "LDA single points in our DFT code, with a search for lower electronic states (96 atoms): 57 s on 16 vCPUs (AMD EPYC).", "HSE06 single points in our DFT code, with a search for lower electronic states (96 atoms): 37 s on one H200.", "r²SCAN+rVV10 single points in our DFT code, with a search for lower electronic states and Berry phases (96 atoms): 469 s on 16 vCPUs (Intel Xeon).", "r²SCAN single points in our DFT code, with a search for lower electronic states and Berry phases (96 atoms): 239 s on 16 vCPUs (AMD EPYC).", "PBEsol single points in our DFT code, with a search for lower electronic states and Berry phases (96 atoms): 68 s on 16 vCPUs (Intel Xeon).", "LDA single points in our DFT code, with a search for lower electronic states and Berry phases (96 atoms): 63 s on 16 vCPUs (AMD EPYC)."]}